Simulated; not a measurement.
{"formula": "C5H9BCl3CuNO3", "space_group": "Cc", "property": "Bader charges", "method": {"name": "r²SCAN+rVV10, with Bader's analysis of the density", "program": "our DFT code", "known_error": "In our tests on over 100 crystals, our DFT code's and VASP's mean charges of an element differed by 0.01 e in the median, and by about 0.3 e at most, in perchlorates, where our DFT code's match a calculation with all the electrons."}, "notes": ["Sites are numbered by element in the order of the structure's list, and are given only where an element's atoms differ by 0.05 e or more.", "A Bader charge is not an oxidation state: in a salt it's usually smaller, and in an alloy it also counts how the atoms share the space.", "Our own script averages the atoms' charges, and gives any maximum of the density on a bond between two like atoms of a non-metal or metalloid to those atoms.", "The remaining notes are on the crystal's structure and ground state.", "r²SCAN binds monovalent Cu in oxides too weakly against divalent Cu and the metal, by about 0.1 eV for each Cu atom in our test against measurement. So it makes Cu₂O unstable against CuO and Cu, though the real one is stable. r²SCAN binds monovalent Cu in halides too weakly against divalent Cu and the metal, by 0.3 to 0.5 eV for each Cu atom in our tests against measurement. So it makes the real CuCl, CuBr and CuI unstable, and halides with less Cu too stable.", "Without a U, the gap in r²SCAN+rVV10 of a compound with moments on an open d shell can be several times too narrow.", "r²SCAN+rVV10 can choose the wrong magnetic order, or give one to a crystal that really has none."], "structure": {"cell": {"a": 13.728, "b": 3.734, "c": 19.885, "beta": 97.37}, "sites": [["N", "4a", -0.0014, 0.0686, 0.0009], ["H", "4a", 0.0275, 0.4242, 0.2314], ["H", "4a", 0.04, 0.1109, 0.0471], ["H", "4a", 0.116, 0.1784, 0.4662], ["H", "4a", 0.1584, 0.3911, 0.8141], ["H", "4a", 0.2739, 0.2725, 0.4227], ["H", "4a", 0.3491, 0.4488, 0.8284], ["H", "4a", 0.3782, 0.1962, 0.536], ["H", "4a", 0.3959, 0.355, 0.7092], ["H", "4a", 0.3945, 0.3642, 0.1504], ["Cu", "4a", 0.2162, 0.4235, 0.6508], ["B", "4a", 0.0409, 0.3326, 0.3314], ["C", "4a", 0.0407, 0.0948, 0.4521], ["C", "4a", 0.3494, 0.3617, 0.4302], ["C", "4a", 0.3921, 0.4801, 0.8778], ["C", "4a", 0.405, 0.319, 0.4925], ["C", "4a", 0.4891, 0.3548, 0.8883], ["O", "4a", 0.1287, 0.4918, 0.3507], ["O", "4a", 0.3614, 0.4257, 0.665], ["O", "4a", 0.4924, 0.1746, 0.7673], ["Cl", "4a", 0.0498, 0.4215, 0.6322], ["Cl", "4a", 0.2216, 0.0547, 0.7425], ["Cl", "4a", 0.2281, 0.1977, 0.0626]], "relaxed_in": "r²SCAN+rVV10", "starting_structure": "a measured one from the Crystallography Open Database"}, "values": {"mean_charges_e": {"N": -1.36, "H": 0.4, "Cu": 1.08, "B": 2.32, "C": 0.08, "O": -1.36, "Cl": -0.64}, "charges_of_unlike_sites_e": {"H1": 0.62, "H2": 0.52, "H3": 0.15, "H4": 0.62, "H5": 0.13, "H6": 0.12, "H7": 0.17, "H8": 0.65, "H9": 0.62, "C1": 0.47, "C2": 0.03, "C3": -0.04, "C4": 0.47, "C5": -0.53, "O1": -1.44, "O2": -1.2, "O3": -1.44}, "mean_basin_volumes_Å3": {"N": 12.6, "H": 3.7, "Cu": 10.9, "B": 1.9, "C": 10.7, "O": 17.6, "Cl": 28.9}}, "ground_state": {"method": "r²SCAN+rVV10", "program": "our DFT code", "energy_above_hull_meV_per_atom": 155, "magnetic_order": "antiferromagnetic"}, "run_times": {"this_property": ["Our DFT code, r²SCAN+rVV10 single point with Bader charges (92 atoms, 45 k-points, spin-polarised): 4.6 min on 16 vCPUs (Intel Xeon)."]}}